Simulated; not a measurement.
{"formula": "W2MnNi9", "space_group": "P4/mmm", "property": "relaxed structure and formation energy", "method": {"name": "r²SCAN", "program": "dft", "known_error": "On magnetic metals in our tests, it missed measured formation enthalpies by 0.08 eV per atom and volumes by 2% on average. Its competing phases and elements may have used any of our builds. Put on one zero, their energies agreed within 0.13 meV per atom in nine of ten, but about one magnetic run in fifty ended in another state."}, "notes": ["A learned potential took the relaxation's first steps, and DFT finished it. No distortion of lower symmetry was looked for, except any that an order of spins or orbitals brings, so the crystal may be unstable against one.", "The values with spin–orbit coupling rest on a further run, with no atom moved and the spins started along c. All the others leave it out.", "The hull is built from a list of measured and predicted phases of these elements, in the same method. Most of those were relaxed by a learned potential and then loosely by DFT, which in a few left the potential's cell as it was.", "In our tests the cohesive energies of 22 transition metals missed by 0.4 eV per atom on average, and a compound carries its elements' errors in proportion.", "The states at the Fermi level are averaged over about 0.1 eV.", "A label such as Ni1 counts that element's sites, in the structure's order.", "The formation energy is relative to bcc W, antiferromagnetic δ-Mn (lower in r²SCAN than its usual form) and ferromagnetic fcc Ni.", "Our list of phases has no other structure of this formula, so none was compared.", "r²SCAN can give a metal moments that are too large, or that the real one lacks, and can choose the wrong order."], "values": {"formation_energy_eV_per_atom": -0.017, "energy_above_hull_meV_per_atom": 96, "cohesive_energy_eV_per_atom": 5.1, "band_gap_eV": 0.0, "states_at_fermi_level_per_eV_per_atom": 0.8, "unenhanced_sommerfeld_coefficient_mJ_per_K2_per_mol_of_atoms": 1.89, "density_g_per_cm3": 11.38, "volume_Å3_per_atom": 11.56, "magnetic_order": "ferromagnetic", "kind_of_order_is_decided_in_this_method": true, "net_moment_μB_per_formula_unit": 7.0, "formation_energy_with_spin_orbit_eV_per_atom": -0.016, "band_gap_with_spin_orbit_eV": 0.0, "states_at_fermi_level_with_spin_orbit_per_eV_per_atom": 0.83, "dimensions_of_bonding": 3, "is_polar": false, "nearest_neighbours_Å": {"W–Ni": 2.48, "Ni–Ni": 2.52, "Mn–Ni": 2.53}, "neighbours": {"W": "12 Ni (4 at 2.48, 4 at 2.54 and 4 at 2.59 Å) [cuboctahedron]", "Mn": "12 Ni (4 at 2.53 and 8 at 2.55 Å) [cuboctahedron]", "Ni1": "4 Mn at 2.53 Å and 8 Ni at 2.55 Å [cuboctahedron]", "Ni2": "8 Ni (4 at 2.52 and 4 at 2.53 Å) and 4 W at 2.59 Å [cuboctahedron]", "Ni3": "8 Ni (4 at 2.52 and 4 at 2.54 Å) and 4 W at 2.54 Å [cuboctahedron]", "Ni4": "2 W at 2.48 Å, 8 Ni (4 at 2.53, 2 at 2.54 and 2 at 2.55 Å) and 2 Mn at 2.55 Å [cuboctahedron]"}, "shortest_distances_of_other_pairs_Å": {"W–Mn": 3.53, "W–W": 3.58, "Mn–Mn": 3.58}, "lowest_mixture_of_other_formulas": [{"formula": "WNi3", "space_group": "Pmmn", "share_of_atoms": 0.667, "formation_energy_eV_per_atom": -0.068, "structure_is_by_analogy": true}, {"formula": "MnNi3", "space_group": "Pm-3m", "share_of_atoms": 0.333, "formation_energy_eV_per_atom": -0.203, "structure_is_from": "the Materials Project"}], "energy_above_that_mixture_meV_per_atom": 96}, "structure": {"cell": {"a": 3.584, "c": 10.798}, "sites": [["W", "2g", 0, 0, 0.3271], ["Mn", "1a", 0, 0, 0], ["Ni", "1c", 0.5, 0.5, 0], ["Ni", "2e", 0, 0.5, 0.5], ["Ni", "2h", 0.5, 0.5, 0.3356], ["Ni", "4i", 0, 0.5, 0.1683]], "relaxed_in": "r²SCAN", "before_relaxation": {"source": "a calculated one from the Alexandria database", "space_group": "P4/mmm", "cell": {"a": 3.62, "c": 10.898}, "sites": [["W", "2g", 0, 0, 0.3272], ["Mn", "1a", 0, 0, 0], ["Ni", "1c", 0.5, 0.5, 0], ["Ni", "2e", 0, 0.5, 0.5], ["Ni", "2h", 0.5, 0.5, 0.3353], ["Ni", "4i", 0, 0.5, 0.1671]]}}, "run_times": {"relaxation_and_ground_state": ["The learned potential PET-OMat, first guess at the structure, which DFT may not use (12 atoms): 9 s on 4 vCPUs (AMD EPYC).", "r²SCAN single point, 7 runs (12 atoms, spin-polarised): from 25 s (324 k-points, light settings) to 47 s (512 k-points, light settings) on 4 vCPUs (Intel Xeon), summing to 4.2 min.", "r²SCAN single point, 11 runs (spin-polarised): from 17 s (24 atoms, 162 k-points, light settings) to 4.2 min (48 atoms, 128 k-points, light settings) on 16 vCPUs (Intel Xeon), summing to 14 min.", "r²SCAN relaxation, 3 runs (spin-polarised): from 27 s (12 atoms, 288 k-points, 5 steps) to 96 s (48 atoms, 121 k-points, 4 steps) on 16 vCPUs, summing to 2.7 min.", "r²SCAN single point with band energies (12 atoms, 784 k-points, bands at 170 k-points, spin-polarised): 42 s on 16 vCPUs (Intel Xeon).", "r²SCAN single point with density of states (12 atoms, 128 k-points, 1,024-point k-mesh for the density of states, spin-polarised): 57 s on 16 vCPUs (Intel Xeon).", "r²SCAN+SOC single point with density of states (12 atoms, 128 k-points, 1,024-point k-mesh for the density of states): 43 s on 16 vCPUs (Intel Xeon).", "Together these used 5.3 vCPU-hours."]}}